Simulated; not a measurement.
{"property": "the formation energy and dipole of a step, from a vicinal face", "crystal": "hcp Co", "terrace": "(10-10)", "step": "the step along [-12-10]", "vicinal_face": "(40-41)", "PBEsol_sizes_ang": {"terraces' width": 15.84, "step's period": 2.45, "step's height": 2.13}, "series": ["The step along [-12-10] on Co(10-10), by the terraces' width", "The step along [-12-10] between (10-10) terraces, on the (40-41) faces of hcp crystals, by the crystal"], "method": "Plane-wave PAW DFT in VASP 6.6.1, in r²SCAN+rVV10, PBEsol, RPBE and LDA, with the dataset Co (made for PBE), a cutoff of 400 eV and 0.3 eV of first-order Methfessel–Paxton smearing, from which the energies are extrapolated to none. In rVV10, b is 11.95. PBEsol relaxed the atoms, keeping their symmetry, until no force passed 0.010 eV/Å, with rough real-space projectors and 19 k-points in the whole zone. Each method's energy is a single point on that structure, stretched to the method's own bulk lattice, on 112 k-points in PBEsol and as dense a mesh in the others. Each slab's energy includes a small correction for the truncation of its Ewald sum. The runs began ferromagnetic, with collinear spins. There is no spin–orbit, zero-point or thermal term. No reconstruction was tried, though some real faces and edges have one.", "definitions": "A vicinal face is a regular staircase of terraces and steps, each one layer high. The step's energy is the face's energy less that of its terraces, for each period or length of step, so it includes the steps' interaction at this spacing. The terraces' part is read from a straight line through the energies of relaxed flat slabs of 4 to 12 layers, whose single points have 1092 k-points, at as many Co atoms for the area projected on the terrace. That fit, and the mean that gives the terrace's work function, weight the thicker slabs more. A layer is a close pair of atomic planes, and the terrace ends in a whole pair. The edge can end at different rows of atoms, and 2 such endings are given, from the lowest in PBEsol up. The dipole is the fall in the work function from the flat terrace's, times the face's area for each period of step and the vacuum's permittivity, and is positive with its positive end outward. Each slab was cut from the bulk crystal with a centre of inversion, so that its two faces are alike, and no atom is held. Lengths are in Å, and atoms are listed from the outermost in. Neighbours are those within 2.92 Å as cut. An atom's move and the mean change in its distances to them are from the slab as cut. Its d centre is the mean energy of its filled d states, relative to the Fermi level. Its moment is that within its PAW sphere.", "known_errors": "This method missed our check against 13 measured step energies, some of which are free energies at high temperature. r²SCAN+rVV10's median error was 17% (PBEsol 11%, LDA 14%, RPBE 41%), within our mark of 20%, but only 61% of clearly different pairs came in the right order, where we asked for 80%. Its eight values on Cu, Ag, Pt and Pb were all within 20%, and two on TiN(100) within 31%. On Nb(110) it was five times the measured value, whose surface probably held oxygen. Its dipoles were 28% under the measured one on Cu(111), and 76% under on Pt(111). In PBEsol tests, steps' energies on Cu(111), Cu(100), Ru(0001), Mo(110) and Ir(111) stayed within ±1.5% in slabs 16 to 24 Å thick. Al's were up to 17% higher at 18 Å than at 24 Å with a denser k-mesh and wider smearing, and their dipoles were up to 3.5 times as large, or of the other sign. From 24 to 36 Å, four of Al's then stayed within ±3%, though their dipoles still moved by 10 to 28%. One on Ir(110) varied by ±9% from 18 to 30 Å, one on Pb(100) by ±10% from 18 to 24 Å, and one on Pb(111) by ±13% from 18 to 36 Å. On wide terraces of Cu and Ag, a k-mesh 1.7 times as dense each way moved them by 1 to 3%. Relaxing in each method moved those on Cu, Ru, Mo and TiN(100) by at most 0.5%. None of 13 steps found a lower structure when shaken in a cell twice as long. For cobalt, r²SCAN+rVV10 may be unreliable. Unlike PBEsol, RPBE and the LDA, it puts the fcc crystal below the hcp one in our runs, and its energies of steps on fcc Co(100) are 53 to 71% above PBEsol's.", "endings": [{"ending": "the first, in which the atom with fewest neighbours is Co, with 8", "step_energy_meV_per_period": {"r²SCAN+rVV10": 325, "PBEsol": 320, "RPBE": 268, "LDA": 334}, "step_energy_meV_per_ang": {"r²SCAN+rVV10": 131.8, "PBEsol": 130.5, "RPBE": 106.4, "LDA": 137.6}, "agreement": "The methods agree on its sign, and their range is 21% of their mean.", "changes_in_PBEsol's_energy_per_period_in_numerical_checks": {"a slab about 13 Å thick in place of 18": "-2 meV (1%)", "a k-mesh about 1.25 times as coarse each way": "-5 meV (2%)", "the two flat slabs of the nearest thicknesses in place of the line through all": "+4 meV (1%)"}, "vicinal_face's_surface_energy_J_per_m2": {"r²SCAN+rVV10": 2.784, "PBEsol": 2.8, "RPBE": 2.09, "LDA": 3.061}, "vicinal_face's_work_function_eV": {"r²SCAN+rVV10": 4.82, "PBEsol": 4.86, "RPBE": 4.52, "LDA": 5.15}, "step_dipole_debye_per_period": {"r²SCAN+rVV10": -0.014, "PBEsol": -0.022, "RPBE": -0.011, "LDA": -0.025}, "change_in_PBEsol's_dipole_on_the_thinner_slab": "+0.002 debye (11%)", "in_PBEsol": {"missing_neighbours_per_period_beyond_the_terraces'": 1.0, "estimate_from_the_terrace's_energy_and_square_roots_of_neighbour_counts_meV_per_period": 283, "fall_in_the_step's_energy_by_relaxation_meV_per_period": 11, "slab": {"face": "(40-41)", "atoms": {"Co": 68}, "thickness_in_the_terrace's_layers": 8.5, "cell_ang": [[2.454, 0.0, 0.0], [1.227, 15.985, 0.0], [0.0, 0.0, 29.8]], "upper_face's_atoms_that_lack_neighbours": ["Co at 1.23 7.80 23.71; 8 neighbours; moved by +0.00 +0.01 -0.10; bonds -1.3%; d centre -2.01 eV; 1.74 μB", "Co at 2.45 9.84 23.30; 8 neighbours; moved by +0.00 -0.01 -0.07; bonds -1.2%; d centre -2.03 eV; 1.77 μB", "Co at 1.23 3.88 23.19; 8 neighbours; moved by +0.00 +0.01 -0.09; bonds -1.3%; d centre -2.06 eV; 1.77 μB", "Co at 2.45 5.93 22.85; 10 neighbours; moved by +0.00 +0.00 +0.01; bonds -0.4%; d centre -2.12 eV; 1.66 μB", "Co at 2.45 15.94 22.68; 8 neighbours; moved by +0.00 +0.01 -0.07; bonds -1.2%; d centre -2.05 eV; 1.77 μB", "Co at 2.45 2.00 22.33; 10 neighbours; moved by +0.00 +0.00 +0.01; bonds -0.3%; d centre -2.11 eV; 1.65 μB", "Co at 2.45 11.99 22.24; 9 neighbours; moved by +0.00 -0.01 +0.01; bonds -0.3%; d centre -2.06 eV; 1.73 μB", "Co at 1.23 14.05 21.84; 10 neighbours; moved by +0.00 -0.01 +0.05; bonds +0.0%; d centre -2.08 eV; 1.65 μB"]}}}, {"ending": "the second, in which the atom with fewest neighbours is Co, with 6", "step_energy_meV_per_period": {"r²SCAN+rVV10": 637, "PBEsol": 685, "RPBE": 547, "LDA": 733}, "step_energy_meV_per_ang": {"r²SCAN+rVV10": 258.4, "PBEsol": 279.1, "RPBE": 217.5, "LDA": 301.7}, "agreement": "The methods agree on its sign, and their range is 29% of their mean.", "changes_in_PBEsol's_energy_per_period_in_numerical_checks": {"a slab about 13 Å thick in place of 18": "+0 meV (0%)", "a k-mesh about 1.25 times as coarse each way": "-5 meV (1%)", "the two flat slabs of the nearest thicknesses in place of the line through all": "+4 meV (1%)"}, "vicinal_face's_surface_energy_J_per_m2": {"r²SCAN+rVV10": 2.91, "PBEsol": 2.949, "RPBE": 2.199, "LDA": 3.227}, "vicinal_face's_work_function_eV": {"r²SCAN+rVV10": 4.58, "PBEsol": 4.62, "RPBE": 4.31, "LDA": 4.92}, "step_dipole_debye_per_period": {"r²SCAN+rVV10": 0.237, "PBEsol": 0.231, "RPBE": 0.215, "LDA": 0.209}, "change_in_PBEsol's_dipole_on_the_thinner_slab": "-0.024 debye (10%)", "in_PBEsol": {"missing_neighbours_per_period_beyond_the_terraces'": 3.0, "estimate_from_the_terrace's_energy_and_square_roots_of_neighbour_counts_meV_per_period": 917, "fall_in_the_step's_energy_by_relaxation_meV_per_period": 129, "slab": {"face": "(40-41)", "atoms": {"Co": 68}, "thickness_in_the_terrace's_layers": 8.5, "cell_ang": [[2.454, 0.0, 0.0], [1.227, 15.985, 0.0], [0.0, 0.0, 30.3]], "upper_face's_atoms_that_lack_neighbours": ["Co at 1.23 9.72 24.11; 6 neighbours; moved by +0.00 -0.04 -0.21; bonds -3.2%; d centre -1.98 eV; 1.84 μB", "Co at 1.23 5.84 23.71; 8 neighbours; moved by +0.00 +0.00 -0.09; bonds -1.3%; d centre -2.06 eV; 1.78 μB", "Co at 2.45 7.88 23.35; 10 neighbours; moved by +0.00 -0.01 +0.00; bonds -0.8%; d centre -2.18 eV; 1.66 μB", "Co at 1.23 1.93 23.19; 8 neighbours; moved by +0.00 +0.02 -0.08; bonds -1.3%; d centre -2.05 eV; 1.77 μB", "Co at 2.45 3.96 22.83; 10 neighbours; moved by +0.00 +0.00 +0.00; bonds -0.5%; d centre -2.12 eV; 1.65 μB", "Co at 2.45 14.01 22.68; 8 neighbours; moved by +0.00 +0.04 -0.06; bonds -1.2%; d centre -2.05 eV; 1.78 μB", "Co at 2.45 0.06 22.31; 10 neighbours; moved by +0.00 +0.02 +0.01; bonds -0.5%; d centre -2.12 eV; 1.65 μB", "Co at 2.45 10.09 22.18; 11 neighbours; moved by +0.00 +0.04 -0.03; bonds -1.0%; d centre -2.28 eV; 1.59 μB", "Co at 1.23 12.11 21.82; 10 neighbours; moved by +0.00 +0.01 +0.04; bonds -0.2%; d centre -2.13 eV; 1.69 μB"]}}}], "terrace's_surface_energy_J_per_m2": {"r²SCAN+rVV10": 2.677, "PBEsol": 2.694, "RPBE": 2.004, "LDA": 2.948}, "terrace's_work_function_eV": {"r²SCAN+rVV10": 4.81, "PBEsol": 4.84, "RPBE": 4.51, "LDA": 5.13}, "bulk_lattices_ang": {"r²SCAN+rVV10": {"a": 2.465, "c": 4.004}, "PBEsol": {"a": 2.454, "c": 3.961}, "RPBE": {"a": 2.514, "c": 4.067}, "LDA": {"a": 2.43, "c": 3.918}}, "bulk_moments_muB": {"r²SCAN+rVV10": 1.8, "PBEsol": 1.59, "RPBE": 1.66, "LDA": 1.51}, "run_times": ["r²SCAN+rVV10 fit of a bulk lattice, in VASP (2 atoms): 2,502 s on 16 vCPUs (AMD EPYC).", "PBEsol fit of a bulk lattice, in VASP (2 atoms): 775 s on 16 vCPUs (AMD EPYC).", "RPBE fit of a bulk lattice, in VASP (2 atoms): 839 s on 16 vCPUs (AMD EPYC).", "LDA fit of a bulk lattice, in VASP (2 atoms): 757 s on 16 vCPUs (AMD EPYC).", "PBEsol relaxation of a slab, in VASP, 4 runs (48 to 68 atoms): 2,021 to 7,284 s each on 32 vCPUs (AMD EPYC).", "r²SCAN+rVV10 single point of a slab, in VASP, 3 runs (24 to 68 atoms): 26,489 to 30,586 s each on 32 vCPUs (AMD EPYC).", "PBEsol relaxation of a slab, in VASP, 9 runs (8 to 24 atoms): 483 to 14,269 s each on 16 vCPUs (AMD EPYC, Intel Xeon).", "r²SCAN+rVV10 single point of a slab, in VASP, 8 runs (8 to 22 atoms): 2,505 to 25,838 s each on 16 vCPUs (AMD EPYC, Intel Xeon).", "PBEsol relaxation of a slab, in VASP, which ended unfinished (22 atoms): 7,482 s on 16 vCPUs (AMD EPYC).", "single point of a slab in VASP, with no result as it passed its time limit: 36,004 s on 16 vCPUs (AMD EPYC).", "PBEsol single point of a slab, in VASP, 6 runs (48 to 68 atoms): 4,211 to 13,060 s each on 32 vCPUs (AMD EPYC, Intel Xeon).", "PBEsol single point of a slab, in VASP, 9 runs (8 to 24 atoms): 852 to 23,743 s each on 16 vCPUs (AMD EPYC, Intel Xeon).", "RPBE single point of a slab, in VASP, 2 runs (68 atoms): 13,010 to 13,220 s each on 32 vCPUs (AMD EPYC).", "RPBE single point of a slab, in VASP, 9 runs (8 to 24 atoms): 1,079 to 11,704 s each on 16 vCPUs (AMD EPYC, Intel Xeon).", "LDA single point of a slab, in VASP, 2 runs (68 atoms): 10,618 to 12,719 s each on 32 vCPUs (AMD EPYC).", "LDA single point of a slab, in VASP, 15 runs (8 to 24 atoms): 778 to 13,845 s each on 16 vCPUs (AMD EPYC, Intel Xeon)."]}